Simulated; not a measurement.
{"formula": "Y6RuCl10", "space_group": "P-1", "property": "relaxed structure and formation energy", "method": {"name": "r²SCAN+rVV10", "program": "dft", "known_error": "On compounds with a large volume per atom in our tests, it missed measured formation enthalpies by 0.06 eV per atom and volumes by 1.7% on average. Its competing phases and elements may have used any of our builds. Put on one zero, their energies agreed within 0.13 meV per atom in nine of ten, but about one magnetic run in fifty ended in another state."}, "notes": ["A learned potential took the relaxation's first steps, and DFT finished it. No distortion of lower symmetry was looked for, except any that an order of spins or orbitals brings, so the crystal may be unstable against one.", "The hull is built from a list of measured and predicted phases of these elements, in the same method. Most of those were relaxed by a learned potential and then loosely by DFT, which in a few left the potential's cell as it was.", "In our tests the cohesive energies of 22 transition metals missed by 0.4 eV per atom on average, and a compound carries its elements' errors in proportion.", "A label such as Y1 counts that element's sites, in the structure's order.", "Our list of phases has no other structure of this formula, so none was compared.", "Its gap is called direct or indirect in the zone of the magnetic cell, which is twice as large as the crystal's primitive cell and folds its bands.", "r²SCAN+rVV10 can choose the wrong magnetic order, or give one to a crystal that really has none."], "caution": "Some of these results are doubtful; see the notes after them.", "structure": {"cell": {"a": 7.05, "b": 8.691, "c": 8.671, "alpha": 109.95, "beta": 97.19, "gamma": 107.37}, "sites": [["Y", "2i", 0.0205, 0.6864, 0.8936], ["Y", "2i", 0.1343, 0.0496, 0.7498], ["Y", "2i", 0.3884, 0.1551, 0.2013], ["Ru", "1a", 0, 0, 0], ["Cl", "2i", 0.0956, 0.373, 0.8323], ["Cl", "2i", 0.1919, 0.7306, 0.6343], ["Cl", "2i", 0.2572, 0.0804, 0.4606], ["Cl", "2i", 0.3738, 0.4743, 0.2863], ["Cl", "2i", 0.4464, 0.8221, 0.0793]], "relaxed_in": "r²SCAN+rVV10", "before_relaxation": {"source": "a guess, made by putting other elements into another crystal's structure, and relaxing or resizing it with learned potentials", "space_group": "P-1", "cell": {"a": 7.043, "b": 8.737, "c": 8.842, "alpha": 108.17, "beta": 97.11, "gamma": 105.68}, "sites": [["Y", "2i", 0.029, 0.6971, 0.9041], ["Y", "2i", 0.1324, 0.0533, 0.7481], ["Y", "2i", 0.379, 0.1497, 0.195], ["Ru", "1a", 0, 0, 0], ["Cl", "2i", 0.0909, 0.3741, 0.8305], ["Cl", "2i", 0.2065, 0.7435, 0.6496], ["Cl", "2i", 0.2507, 0.0829, 0.4593], ["Cl", "2i", 0.3525, 0.4615, 0.2789], ["Cl", "2i", 0.4529, 0.8267, 0.0817]]}}, "values": {"formation_energy_eV_per_atom": -2.196, "energy_above_hull_meV_per_atom": 23, "cohesive_energy_eV_per_atom": 4.89, "band_gap_eV": 0.34, "gap_is_direct": false, "least_direct_gap_eV": 0.37, "density_g_per_cm3": 3.56, "volume_Å3_per_atom": 27.12, "magnetic_order": "antiferromagnetic", "kind_of_order_is_decided_in_this_method": true, "net_moment_μB_per_formula_unit": 0.0, "dimensions_of_bonding": 3, "is_polar": false, "nearest_neighbours_Å": {"Y–Ru": 2.59, "Y–Cl": 2.65}, "neighbours": {"Y1, Y2 and Y3": "1 Ru at 2.59 to 2.71 Å and 5 Cl at 2.65 to 2.90 Å", "Ru": "6 Y (2 at 2.59, 2 at 2.62 and 2 at 2.71 Å) [octahedron, angles 87 to 93°]", "Cl1, Cl2 and Cl3": "3 Y at 2.74 to 2.83 Å", "Cl4": "2 Y at 2.65 and 2.69 Å (87° apart)", "Cl5": "4 Y at 2.83 to 2.90 Å"}, "shortest_distances_of_other_pairs_Å": {"Y–Y": 3.67}, "lowest_mixture_of_other_formulas": [{"formula": "Y4RuCl5", "space_group": "P4_2/nnm", "share_of_atoms": 0.588, "formation_energy_eV_per_atom": -1.957, "structure_is_by_analogy": true}, {"formula": "YCl3", "space_group": "Cmcm", "share_of_atoms": 0.314, "formation_energy_eV_per_atom": -2.705, "structure_is_from": "our own calculations"}, {"formula": "Y2Cl3", "space_group": "C2/m", "share_of_atoms": 0.098, "formation_energy_eV_per_atom": -2.239, "structure_is_from": "the Materials Project"}], "energy_above_that_mixture_meV_per_atom": 23}, "notes_on_the_results": {"notes": ["Through its 5 Cl, Y1 shares edges with 2 Y, and corners with 6 Y (Y–Cl–Y 83 to 178°). Through its 5 Cl, Y2 shares edges with 2 Y, and corners with 7 Y (Y–Cl–Y 83 to 178°). Through its 5 Cl, Y3 shares edges with 3 Y, and corners with 5 Y (Y–Cl–Y 83 to 173°). That count leaves out Ru.", "The formation energy is relative to hcp Y (ferromagnetic in r²SCAN+rVV10, unlike the real metal; the moments lower that metal by about 40 meV per Y atom), hcp Ru and Cl₂ molecules.", "The YCl₃ in the mixture lies 29 meV per atom below a measured form, which is in space group C2/m (COD 1528118).", "In r²SCAN+rVV10, a gap as narrow as this crystal's is often half the real one, or less."]}, "run_times": {"relaxation_and_ground_state": ["The learned potential PET-MAD, first guess at the structure, which DFT may not use (17 atoms): 15 s on 4 vCPUs (AMD EPYC).", "r²SCAN+rVV10 single point, 22 runs: from 6 s (17 atoms, 36 k-points, light settings) to 67 s (17 atoms, 128 k-points, spin-polarised) on 16 vCPUs (Intel Xeon), summing to 8.9 min.", "r²SCAN+rVV10 relaxation, 3 runs: from 18 s (17 atoms, 36 k-points, 9 steps) to 2.8 min (34 atoms, 3×3×3 k-mesh, spin-polarised, 6 steps) on 16 vCPUs (Intel Xeon), summing to 4.4 min.", "r²SCAN+rVV10 single point with band energies, 2 runs (34 atoms, 60 k-points, spin-polarised): 2.7 min (bands at 30 k-points) and 5.9 min (bands at 106 k-points) on 16 vCPUs (Intel Xeon).", "Together these used 5.8 vCPU-hours."]}}